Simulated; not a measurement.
{"subject": "Diffusion of Ge in place of Ti, with one Ti vacancy, along the (131) twin boundary of TiSi2 (C54)", "series": ["Vacancies, alone or with a guest, diffusing along the (131) twin boundary of TiSi2 (C54), in which the moving element changes", "Diffusion of Ge in place of Ti, with one Ti vacancy, along grain boundaries of TiSi2 (C54), in which the boundary changes"], "method": "Plane-wave PAW r²SCAN, at a cutoff of 360 eV, with no spin–orbit coupling, zero-point energy, tunnelling or entropy. The periodic cell has 144 sites and one defect, 8.3 Å from its images. Its size is fixed, as are the atoms at its second boundary, 13.7 Å away. The perfect crystal's cell has 96 sites, and meshes that are about as dense. A learned potential proposed the defect's forms and the hops between them, some of several atoms at once, within about 4.5 Å of the boundary. An optimiser of ours then relaxed on r²SCAN's forces the forms that might be lowest, and the forms and saddles of the lowest routes, aiming at 0.03 eV/Å, on 5 k-points and with a Gaussian smearing of 0.25 eV. Those runs had no spin. It passed by those of the host's hops that the potential, corrected by the case's DFT results, put about 0.3 eV or more under their route's top. For some lesser hop it found only a path that stays under the route's top, and no saddle. Hops in which atoms pass from site to site in a ring round the cell, or that take an antisite about half its width from the rest of the defect, were left out. Each relaxed hop was traced from end to end, in steps that move no atom by more than about 1 Å, so a short one may have no points but its ends and its top. No frequencies were calculated. Each energy is a single point on 27 k-points, with a search for lower electronic states, extrapolated from a smearing of 0.15 eV. There the program solves a few k-points and interpolates to the rest, and the search's trials take a coarser mesh. The other methods are such single points on r²SCAN's deciding structures, on 27 k-points, scaled to their own volume of TiSi2: PBEsol (330 eV, lengths × 0.996) and RPBE (330 eV, lengths × 1.0114). Lengths, charges and moments are r²SCAN's. A route is a chain of hops that carries Ge on without end, at least partly along the named direction, and its migration barrier is its highest point over that defect's lowest form. A guest and its vacancy or extra atom travel together, within about half the cell's width, so routes on which they part are left out. Of the host's atoms only Ti was sent from site to site, so forms and routes with antisites weren't sought, though any that turned up count. They could raise or lower the barrier. Each migration barrier counts from the lowest state in its own cell, so where the boundary binds the mover it can have a higher one than the crystal and still carry more.", "known_errors": "In random cases without a gap, a second search, twice as hard and on another potential, changed the easiest direction's value by 0.03 eV on average (2% of the mean value), and by over 0.1 eV in 4 of 32, and the other direction's by 0.02 eV on average (1% of the mean value), and by over 0.1 eV in 3 of 32. In tests, mostly of metals' grain boundaries, a new search in a cell of about twice the area changed the easiest direction's value by 0.15 eV on average (8% of the mean value), and by over 0.1 eV in 7 of 12, and the other direction's by 0.13 eV on average (6% of the mean value), and by over 0.1 eV in 3 of 11. One ordered boundary or interface at 0 K isn't a real one, which is more disordered and has many routes. ", "lab_check": "Too few measurements could be compared to pass or fail our migration barriers in conducting compounds. The mean error of r²SCAN was 1.56 eV for 3 loosely measured activation energies of guests in films of TiN (205% of their size, with all of ours too high). Such measurements disagree widely, and a film may have open gaps between its grains.", "clean_boundary": {"method": "r²SCAN", "crystal": "C54", "disorientation_deg": 66.71, "energy_J_m2": 0.543, "excess_volume_A": -0.03, "work_of_separation_J_m2": 3.09, "roomiest_hole_radius_A": 1.89, "roomiest_hole_radius_in_the_bulk_A": 1.74, "repeat_in_coincidence_cells": 1, "found_by": "A search of 1,175 trials on interatomic potentials, ranked by the learned PET-MAD, varied the grains' slide, the boundary's number of atoms and its repeat, at the crystal's composition. r²SCAN relaxed the lowest candidates, and this is the lowest of those that ended soundly, or the simplest that ties with it."}, "doubts": ["At the boundary a lone Ti vacancy's lowest route passes through antisites in r²SCAN. Those weren't sought systematically beside the guest, so the guest's barrier may be too high, and its values don't compare with that vacancy's.", "Some of these results are doubtful; see the notes after them."], "in_the_perfect_crystal": [{"defect": "Ge in place of Ti, with one Ti vacancy", "searched": {"PET-MAD": {"starts": 30, "forms": 24, "paths": 177}, "r²SCAN": {"forms": 6, "paths": 2, "further_tops_looked_at": 3}}, "forms": [{"form": "A", "Ge": {"neighbours_A": {"Si": [2.53, 2.53, 2.7, 2.93, 2.97, 2.98, 3.1, 3.17, 3.2], "Ti": [2.7, 2.71, 2.79]}, "next_atom_beyond_those_A": 3.58, "Voronoi_volume_A3": 16.9, "from_the_nearest_Ti_site_A": 2.2, "Bader_charge_e": -0.36}, "antisites": ["Ge on Si, 2.5 Å from the empty site", "Si on Ti, 4.6 Å from the empty site"], "element_of_the_empty_site": "Ti", "emptiest_Ti_site_before_it_was_emptied": {"neighbours_A": {"Si": [2.55, 2.55, 2.55, 2.55, 2.74, 2.74, 2.74, 2.74, 2.78, 2.78], "Ti": [3.19, 3.19, 3.19, 3.19]}, "next_atom_beyond_those_A": 4.18, "Voronoi_volume_A3": 14.0}, "nearest_atom_to_that_site_now_A": 0.34, "Ge_to_that_A": 2.99, "host_atoms_well_off_their_sites": 1, "over_the_lowest_form_eV": {"r²SCAN": 0.0}}, {"form": "B", "Ge": {"neighbours_A": {"Si": [2.51, 2.59, 2.71, 2.79, 2.82, 2.86, 3.12, 3.2, 3.22, 3.25], "Ti": [2.63, 2.78, 2.81]}, "next_atom_beyond_those_A": 4.1, "Voronoi_volume_A3": 15.7, "from_the_nearest_Ti_site_A": 2.52, "Bader_charge_e": -0.44}, "antisites": ["Ge on Si, 2.7 Å from the empty site", "Si on Ti, 4.6 Å from the empty site"], "element_of_the_empty_site": "Ti", "emptiest_Ti_site_before_it_was_emptied": {"neighbours_A": {"Si": [2.55, 2.55, 2.55, 2.55, 2.74, 2.74, 2.74, 2.74, 2.78, 2.78], "Ti": [3.19, 3.19, 3.19, 3.19]}, "next_atom_beyond_those_A": 4.18, "Voronoi_volume_A3": 14.0}, "nearest_atom_to_that_site_now_A": 2.3, "Ge_to_that_A": 2.7, "host_atoms_well_off_their_sites": 1, "over_the_lowest_form_eV": {"r²SCAN": 0.06}}, {"form": "C", "Ge": {"neighbours_A": {"Si": [2.54, 2.56, 2.8, 2.85, 2.96, 2.97, 3.0, 3.04], "Ti": [2.68, 2.72, 2.92]}, "next_atom_beyond_those_A": 3.3, "Voronoi_volume_A3": 17.1, "from_the_nearest_Ti_site_A": 2.19, "Bader_charge_e": -0.34}, "antisites": ["Ge on Si, 2.5 Å from the empty site", "Si on Ti, 4.9 Å from the empty site"], "element_of_the_empty_site": "Ti", "emptiest_Ti_site_before_it_was_emptied": {"neighbours_A": {"Si": [2.55, 2.55, 2.55, 2.55, 2.74, 2.74, 2.74, 2.74, 2.78, 2.78], "Ti": [3.19, 3.19, 3.19, 3.19]}, "next_atom_beyond_those_A": 4.18, "Voronoi_volume_A3": 14.0}, "nearest_atom_to_that_site_now_A": 0.21, "Ge_to_that_A": 2.85, "host_atoms_well_off_their_sites": 1, "over_the_lowest_form_eV": {"r²SCAN": 0.21}}, {"form": "D", "Ge": {"neighbours_A": {"Si": [2.52, 2.54, 2.85, 2.86, 2.99, 3.01], "Ti": [2.63, 2.63, 2.67]}, "next_atom_beyond_those_A": 3.21, "Voronoi_volume_A3": 17.1, "from_the_nearest_Ti_site_A": 2.42, "Bader_charge_e": -0.4}, "antisites": ["Ge on Si, 2.5 Å from the empty site", "Si on Ti, 2.5 Å from the empty site", "Si on Ti, 2.7 Å from the empty site"], "element_of_the_empty_site": "Si", "emptiest_Ti_site_before_it_was_emptied": {"neighbours_A": {"Si": [2.55, 2.55, 2.55, 2.55, 2.74, 2.74, 2.74, 2.74, 2.78, 2.78], "Ti": [3.19, 3.19, 3.19, 3.19]}, "next_atom_beyond_those_A": 4.18, "Voronoi_volume_A3": 14.0}, "nearest_atom_to_that_site_now_A": 0.41, "Ge_to_that_A": 3.01, "host_atoms_well_off_their_sites": 2, "over_the_lowest_form_eV": {"r²SCAN": 1.56}}], "main_hops": [{"hop": 1, "between_forms": ["D", "D"], "atoms_that_move_A": [["Ge", 2.88]], "Ge_at_the_top": {"neighbours_A": {"Si": [2.72, 2.72, 2.75, 2.76, 2.77, 2.77]}, "next_atom_beyond_those_A": 3.32, "Voronoi_volume_A3": 19.8, "Bader_charge_e": -0.16}, "top_over_its_two_ends_eV": {"r²SCAN": [0.51, 0.51]}, "top_over_the_lowest_form_eV": {"r²SCAN": 2.08}}, {"hop": 2, "between_forms": ["C", "B"], "atoms_that_move_A": [["Ti", 3.28]], "Ti_at_the_top": {"neighbours_A": {"Si": [2.42, 2.6, 2.61, 2.72, 2.76, 2.82], "Ge": [2.48]}, "next_atom_beyond_those_A": 3.66, "Voronoi_volume_A3": 18.0, "Bader_charge_e": 1.26}, "top_over_its_two_ends_eV": {"r²SCAN": [2.87, 3.02]}, "top_over_the_lowest_form_eV": {"r²SCAN": 3.08}}], "lowest_route_in_any_direction": {"hops_in_a_repeat": 14, "repeat_A": 4.88, "highest_hop": 2, "migration_barrier_eV": {"r²SCAN": 3.08, "PBEsol": 3.33, "RPBE": 2.95}}}], "at_the_boundary": [{"defect": "Ge in place of Ti, with one Ti vacancy", "searched": {"PET-MAD": {"starts": 128, "forms": 257, "paths": 1877}, "r²SCAN": {"forms": 120, "paths": 39, "further_tops_looked_at": 56}}, "forms": [{"form": "A", "Ge": {"height_A": 1.49, "neighbours_A": {"Ti": [2.57, 2.6, 2.78], "Si": [2.59, 2.68, 2.83, 2.86, 3.01, 3.07, 3.11, 3.2]}, "next_atom_beyond_those_A": 3.29, "Voronoi_volume_A3": 17.2, "from_the_nearest_Ti_site_A": 2.41, "Bader_charge_e": -0.36}, "antisites": ["Ge on Si, 2.5 Å from the empty site"], "atoms_between_sites": ["Si", "Si"], "element_of_the_empty_site": "Ti", "emptiest_Ti_site_before_it_was_emptied": {"height_A": 1.81, "neighbours_A": {"Si": [2.49, 2.51, 2.57, 2.64, 2.7, 2.71, 2.73, 2.81, 2.83, 2.84]}, "next_atom_beyond_those_A": 3.13, "Voronoi_volume_A3": 14.3}, "nearest_atom_to_that_site_now_A": 1.15, "Ge_to_that_A": 2.59, "host_atoms_well_off_their_sites": 2, "over_the_lowest_form_eV": {"r²SCAN": 0.0}}, {"form": "B", "Ge": {"height_A": 1.02, "neighbours_A": {"Ti": [2.55, 2.65, 2.73], "Si": [2.55, 2.6, 2.73, 2.74]}, "next_atom_beyond_those_A": 3.05, "Voronoi_volume_A3": 16.5, "from_the_nearest_Ti_site_A": 2.32, "Bader_charge_e": -0.48}, "antisites": ["Ge on Si, 2.6 Å from the empty site", "Si on Ti, 4.6 Å from the empty site"], "element_of_the_empty_site": "Ti", "emptiest_Ti_site_before_it_was_emptied": {"height_A": 0.96, "neighbours_A": {"Si": [2.52, 2.57, 2.57, 2.59, 2.59, 2.65, 2.71, 2.74, 2.77]}, "next_atom_beyond_those_A": 3.11, "Voronoi_volume_A3": 14.2}, "nearest_atom_to_that_site_now_A": 0.59, "Ge_to_that_A": 2.85, "host_atoms_well_off_their_sites": 1, "over_the_lowest_form_eV": {"r²SCAN": 0.91}}, {"form": "C", "Ge": {"height_A": 1.22, "neighbours_A": {"Si": [2.42, 2.73, 2.78, 2.9, 2.96, 3.0, 3.05], "Ti": [2.49, 2.67, 2.72]}, "next_atom_beyond_those_A": 3.16, "Voronoi_volume_A3": 16.5, "from_the_nearest_Ti_site_A": 2.31, "Bader_charge_e": -0.55}, "antisites": ["Ge on Si, 2.6 Å from the empty site", "Si on Ti, 4.7 Å from the empty site"], "element_of_the_empty_site": "Ti", "emptiest_Ti_site_before_it_was_emptied": {"height_A": 0.96, "neighbours_A": {"Si": [2.52, 2.57, 2.57, 2.59, 2.59, 2.65, 2.71, 2.74, 2.77]}, "next_atom_beyond_those_A": 3.11, "Voronoi_volume_A3": 14.2}, "nearest_atom_to_that_site_now_A": 0.54, "Ge_to_that_A": 3.21, "host_atoms_well_off_their_sites": 1, "over_the_lowest_form_eV": {"r²SCAN": 1.01}}, {"form": "D", "Ge": {"height_A": 0.73, "neighbours_A": {"Si": [2.51, 2.64, 2.65, 2.78, 2.79, 2.91, 3.03, 3.03, 3.1, 3.25], "Ti": [2.85, 2.87, 2.88]}, "next_atom_beyond_those_A": 3.7, "Voronoi_volume_A3": 15.9, "from_the_nearest_Ti_site_A": 0.57, "Bader_charge_e": -0.22}, "emptiest_Ti_site_before_it_was_emptied": {"height_A": 2.62, "neighbours_A": {"Si": [2.51, 2.55, 2.56, 2.57, 2.69, 2.72, 2.74, 2.75, 2.8, 2.85], "Ti": [3.11, 3.19, 3.22, 3.23]}, "next_atom_beyond_those_A": 4.09, "Voronoi_volume_A3": 14.1}, "nearest_atom_to_that_site_now_A": 2.3, "Ge_to_that_A": 4.32, "over_the_lowest_form_eV": {"r²SCAN": 1.84}}, {"form": "E", "Ge": {"height_A": 2.53, "neighbours_A": {"Si": [2.51, 2.57, 2.61, 2.7, 2.89, 2.9, 3.04, 3.13], "Ti": [2.52, 2.59, 2.85]}, "next_atom_beyond_those_A": 3.33, "Voronoi_volume_A3": 15.3, "from_the_nearest_Ti_site_A": 2.51, "Bader_charge_e": -0.44}, "antisites": ["Ge on Si, 2.7 Å from the empty site", "Si on Ti, 4.7 Å from the empty site"], "element_of_the_empty_site": "Ti", "emptiest_Ti_site_before_it_was_emptied": {"height_A": 2.62, "neighbours_A": {"Si": [2.51, 2.55, 2.56, 2.57, 2.69, 2.72, 2.74, 2.75, 2.8, 2.85], "Ti": [3.11, 3.19, 3.22, 3.23]}, "next_atom_beyond_those_A": 4.09, "Voronoi_volume_A3": 14.1}, "nearest_atom_to_that_site_now_A": 0.53, "Ge_to_that_A": 2.9, "host_atoms_well_off_their_sites": 1, "over_the_lowest_form_eV": {"r²SCAN": 2.19}}], "main_hops": [{"hop": 1, "between_forms": ["D", "E"], "atoms_that_move_A": [["Si", 2.54], ["Ge", 2.36]], "Ge_at_the_top": {"height_A": 1.61, "neighbours_A": {"Si": [2.34, 2.49, 2.57, 2.58, 2.61], "Ti": [2.55]}, "next_atom_beyond_those_A": 3.31, "Voronoi_volume_A3": 16.9, "Bader_charge_e": -0.37}, "top_over_its_two_ends_eV": {"r²SCAN": [1.35, 1.0]}, "top_over_the_lowest_form_eV": {"r²SCAN": 3.19}}, {"hop": 2, "between_forms": ["one that isn't listed", "one that isn't listed"], "atoms_that_move_A": [["Ti", 3.27], ["Si", 0.8]], "Ti_at_the_top": {"height_A": 1.93, "neighbours_A": {"Si": [2.34, 2.43, 2.51, 2.54, 2.77, 2.97], "Ge": [2.76]}, "next_atom_beyond_those_A": 3.09, "Voronoi_volume_A3": 16.6, "Bader_charge_e": 1.23}, "top_over_the_lowest_form_eV": {"r²SCAN": 4.04}}, {"hop": 3, "between_forms": ["B", "C"], "atoms_that_move_A": [["Ti", 3.27], ["Si", 0.98], ["Si", 0.86]], "Ti_at_the_top": {"height_A": 1.37, "neighbours_A": {"Ge": [2.52], "Si": [2.52, 2.7, 2.75, 2.83, 2.89, 3.09, 3.13]}, "next_atom_beyond_those_A": 3.24, "Voronoi_volume_A3": 18.8, "Bader_charge_e": 1.31}, "top_over_its_two_ends_eV": {"r²SCAN": [3.16, 3.06]}, "top_over_the_lowest_form_eV": {"r²SCAN": 4.06}}], "lowest_route_along_[10-1]": {"highest_hop": 3, "migration_barrier_eV": {"r²SCAN": 4.06, "PBEsol": 4.23, "RPBE": 3.9}}, "lowest_route_along_the_normal_to_[10-1]": {"highest_hop": 3, "migration_barrier_eV": {"r²SCAN": 4.06, "PBEsol": 4.23, "RPBE": 3.9}}}], "result": {"in the perfect crystal": {"migration_barrier_eV": {"r²SCAN": 3.08, "PBEsol": 3.33, "RPBE": 2.95}}, "along [10-1]": {"migration_barrier_eV": {"r²SCAN": 4.06, "PBEsol": 4.23, "RPBE": 3.9}}, "along the normal to [10-1]": {"migration_barrier_eV": {"r²SCAN": 4.06, "PBEsol": 4.23, "RPBE": 3.9}}, "segregation_energy_eV_negative_if_bound": {"r²SCAN": -2.3, "PBEsol": -2.14, "RPBE": -2.11}, "easiest_top_over_the_lowest_state_in_the_perfect_crystal_eV": {"r²SCAN": 1.76, "PBEsol": 2.09, "RPBE": 1.79}, "easiest_direction_less_the_perfect_crystal_eV": {"r²SCAN": 0.98, "PBEsol": 0.89, "RPBE": 0.95}, "agreement": "The methods agree on the sign. In r²SCAN, PBEsol and RPBE the migration barrier is higher along the boundary. They span 0.09 eV, or 9% of the largest.", "with_the_segregation_energy_counted": {"about": "That difference plus the segregation energy is the change in the activation energy of the flux that this defect carries, while it's dilute and in equilibrium with the perfect crystal. A strongly bound one soon fills its sites, and then gains less. Another defect may carry more.", "easiest_direction_less_the_perfect_crystal_eV": {"r²SCAN": -1.32, "PBEsol": -1.24, "RPBE": -1.16}, "agreement": "The methods agree on the sign. In r²SCAN, PBEsol and RPBE that flux has a lower activation energy along the boundary. They span 0.16 eV, or 12% of the largest."}, "log10_rates": {"about": "The common logarithm of (kT/h) exp(−E/kT), per second, with that migration barrier as E. The prefactor is assumed, and entropies and correlation are left out, so it may be off by a few powers of ten. It's for a defect that is already there.", "at_100_C": {"easiest direction": {"r²SCAN": -41.9, "PBEsol": -44.2, "RPBE": -39.8, "spread": 4.4}, "perfect crystal": {"r²SCAN": -28.7, "PBEsol": -32.1, "RPBE": -27.0, "spread": 5.1}}, "at_400_C": {"easiest direction": {"r²SCAN": -17.2, "PBEsol": -18.5, "RPBE": -16.1, "spread": 2.4}, "perfect crystal": {"r²SCAN": -9.9, "PBEsol": -11.8, "RPBE": -8.9, "spread": 2.9}}}}, "structures": {"of": "Ge in place of Ti, with one Ti vacancy, at the boundary, relaxed in r²SCAN", "cell_A": [[6.2638, 7.4844, 0.0], [-3.5063, 7.4844, 0.0], [0.0, 0.0, 27.4326]], "boundary_at_z_A": 13.72, "symbols": "Si Si Si Si Si Si Si Si Si Si Si Si Si Si Si Si Ti Ti Ti Ti Ti Ti Ti Ti Si Si Si Si Si Si Si Si Si Si Si Si Si Si Si Si Si Si Si Si Si Si Si Si Si Si Si Si Si Si Si Si Si Si Si Si Si Si Si Si Si Si Si Si Si Si Si Si Si Si Si Si Si Si Si Si Si Si Si Si Si Si Si Si Si Si Si Si Si Si Si Si Si Si Si Si Si Si Si Si Ti Ti Ti Ti Ti Ti Ti Ti Ti Ti Ti Ti Ti Ti Ti Ti Ti Ti Ti Ti Ti Ti Ti Ti Ti Ti Ti Ti Ti Ti Ti Ti Ti Ti Ti Ti Ti Ti Ge", "lowest_form_A": [[5.22, 5.35, 0.4], [2.6, 0.58, 0.45], [0.2, 0.77, 0.92], [3.83, 3.39, 1.12], [1.33, 4.38, 25.55], [2.51, 1.89, 25.68], [2.54, 6.44, 25.9], [4.92, 1.69, 26.01], [6.6, 12.84, 0.4], [3.98, 8.06, 0.45], [1.58, 8.26, 0.92], [5.21, 10.88, 1.12], [2.71, 11.86, 25.55], [3.89, 9.37, 25.68], [3.92, 13.92, 25.9], [6.3, 9.17, 26.01], [1.4, 2.96, 0.41], [2.74, 5.87, 0.96], [4.99, 6.91, 25.63], [3.79, 4.06, 26.09], [2.78, 10.45, 0.41], [4.12, 13.36, 0.96], [6.37, 14.4, 25.63], [5.17, 11.55, 26.09], [2.57, 1.95, 2.66], [1.44, 4.5, 2.73], [3.87, 4.83, 3.23], [2.67, 7.37, 3.3], [1.4, 6.0, 4.96], [3.76, 1.05, 5.01], [1.31, 1.38, 5.51], [5.02, 3.91, 5.57], [3.74, 2.51, 7.22], [2.57, 5.06, 7.3], [5.01, 5.41, 7.79], [2.47, 0.45, 7.88], [2.57, 6.54, 9.46], [4.84, 1.59, 9.54], [2.43, 1.91, 10.13], [1.32, 4.47, 10.1], [4.9, 3.28, 11.74], [3.75, 5.65, 11.97], [7.23, 0.78, 12.26], [1.32, 5.86, 12.3], [1.08, 2.03, 14.03], [3.65, 6.85, 14.27], [6.08, 6.67, 14.69], [2.46, 4.07, 14.86], [3.71, 5.5, 16.42], [4.85, 2.97, 16.44], [2.4, 2.63, 16.93], [3.6, 0.1, 17.02], [4.87, 1.48, 18.68], [2.51, 6.44, 18.73], [4.96, 6.1, 19.22], [1.24, 3.57, 19.28], [2.52, 4.98, 20.93], [3.69, 2.44, 21.02], [1.25, 2.1, 21.51], [3.78, 7.06, 21.58], [3.67, 0.97, 23.25], [1.36, 5.94, 23.28], [3.81, 5.58, 23.77], [4.95, 3.07, 23.84], [3.95, 9.44, 2.66], [2.82, 11.99, 2.73], [5.25, 12.32, 3.23], [4.05, 14.86, 3.3], [2.78, 13.48, 4.96], [5.14, 8.53, 5.02], [2.69, 8.86, 5.5], [6.4, 11.39, 5.57], [5.12, 10.0, 7.23], [3.95, 12.56, 7.31], [6.38, 12.88, 7.79], [3.84, 7.92, 7.86], [3.96, 14.02, 9.48], [6.22, 9.07, 9.59], [3.78, 9.4, 10.07], [2.69, 11.97, 10.09], [6.3, 10.79, 11.77], [5.13, 13.15, 11.99], [6.06, 8.4, 12.23], [2.73, 13.36, 12.32], [2.42, 9.5, 14.04], [5.05, 14.39, 14.19], [7.45, 14.16, 14.67], [3.84, 11.51, 14.85], [5.09, 13.01, 16.36], [6.22, 10.45, 16.42], [3.79, 10.11, 16.93], [4.98, 7.59, 17.01], [6.25, 8.97, 18.67], [3.89, 13.93, 18.72], [6.34, 13.58, 19.23], [2.63, 11.06, 19.28], [3.9, 12.46, 20.93], [5.06, 9.93, 21.01], [2.63, 9.58, 21.51], [5.16, 14.54, 21.58], [5.05, 8.46, 23.25], [2.74, 13.43, 23.27], [5.19, 13.07, 23.77], [6.33, 10.55, 23.84], [5.12, 6.98, 2.62], [5.02, 2.38, 3.24], [2.58, 3.52, 4.99], [3.84, 6.39, 5.53], [0.03, 0.04, 7.26], [1.29, 2.9, 7.87], [3.74, 4.07, 9.52], [5.0, 6.95, 10.18], [2.49, 3.51, 12.38], [4.88, 4.5, 14.11], [3.54, 1.61, 14.72], [1.15, 0.5, 16.34], [1.25, 5.11, 16.95], [3.69, 3.95, 18.7], [2.43, 1.1, 19.26], [6.22, 7.45, 20.98], [4.96, 4.58, 21.55], [2.51, 3.45, 23.24], [1.23, 0.6, 23.86], [6.5, 14.46, 2.62], [6.4, 9.86, 3.24], [3.96, 11.01, 5.0], [5.23, 13.87, 5.53], [1.4, 7.52, 7.25], [2.67, 10.39, 7.85], [5.12, 11.54, 9.54], [6.4, 14.4, 10.13], [3.84, 10.95, 12.37], [6.26, 11.98, 14.11], [4.93, 9.07, 14.66], [2.53, 7.98, 16.34], [2.64, 12.58, 16.95], [5.07, 11.44, 18.69], [3.81, 8.58, 19.26], [7.6, 14.94, 20.98], [6.34, 12.07, 21.55], [3.89, 10.94, 23.24], [2.61, 8.08, 23.86], [3.62, 0.97, 12.23]], "top_of_the_easiest_route_A": [[5.22, 5.35, 0.4], [2.6, 0.58, 0.45], [0.2, 0.77, 0.92], [3.83, 3.39, 1.12], [1.33, 4.38, 25.55], [2.51, 1.89, 25.68], [2.54, 6.44, 25.9], [4.92, 1.69, 26.01], [6.6, 12.84, 0.4], [3.98, 8.06, 0.45], [1.58, 8.26, 0.92], [5.21, 10.88, 1.12], [2.71, 11.86, 25.55], [3.89, 9.37, 25.68], [3.92, 13.92, 25.9], [6.3, 9.17, 26.01], [1.4, 2.96, 0.41], [2.74, 5.87, 0.96], [4.99, 6.91, 25.63], [3.79, 4.06, 26.09], [2.78, 10.45, 0.41], [4.12, 13.36, 0.96], [6.37, 14.4, 25.63], [5.17, 11.55, 26.09], [2.59, 1.94, 2.66], [1.46, 4.5, 2.72], [3.9, 4.83, 3.21], [2.69, 7.37, 3.27], [1.44, 5.99, 4.93], [3.79, 1.04, 4.98], [1.35, 1.38, 5.49], [5.05, 3.91, 5.53], [3.79, 2.5, 7.17], [2.62, 5.04, 7.24], [5.06, 5.4, 7.73], [2.53, 0.43, 7.84], [2.64, 6.49, 9.44], [4.94, 1.58, 9.49], [2.52, 1.92, 10.06], [1.38, 4.44, 10.1], [4.96, 3.1, 11.63], [3.79, 5.56, 11.87], [3.82, 1.08, 12.32], [1.4, 5.84, 12.31], [1.06, 2.24, 14.2], [3.56, 7.21, 14.02], [6.11, 7.55, 13.98], [2.62, 4.16, 14.82], [3.75, 5.41, 16.55], [4.73, 3.11, 16.49], [2.34, 2.69, 16.97], [3.51, 0.11, 17.04], [4.83, 1.52, 18.7], [2.46, 6.43, 18.79], [4.88, 6.05, 19.37], [1.19, 3.62, 19.3], [2.49, 4.99, 20.98], [3.66, 2.43, 21.06], [1.22, 2.11, 21.54], [3.76, 7.07, 21.62], [3.65, 0.97, 23.27], [1.34, 5.94, 23.3], [3.79, 5.59, 23.79], [4.94, 3.06, 23.85], [3.97, 9.43, 2.66], [2.84, 11.98, 2.72], [5.27, 12.32, 3.22], [4.07, 14.85, 3.28], [2.82, 13.48, 4.95], [5.17, 8.52, 4.99], [2.73, 8.86, 5.46], [6.44, 11.39, 5.55], [5.18, 10.0, 7.19], [4.01, 12.54, 7.28], [6.45, 12.88, 7.78], [3.9, 7.9, 7.79], [4.03, 14.03, 9.51], [6.35, 9.04, 9.54], [3.87, 9.41, 9.91], [2.73, 11.95, 10.03], [6.36, 10.65, 11.82], [5.17, 13.12, 11.94], [5.09, 8.63, 12.03], [2.74, 13.23, 12.31], [2.26, 9.37, 13.81], [5.04, 14.37, 14.17], [7.44, 14.2, 14.75], [4.75, 8.76, 15.53], [4.87, 13.0, 16.48], [6.21, 10.56, 16.4], [3.5, 10.41, 17.07], [5.06, 7.25, 17.28], [6.21, 9.03, 18.71], [3.83, 13.93, 18.68], [6.29, 13.65, 19.24], [2.58, 11.05, 19.38], [3.86, 12.5, 20.94], [5.02, 9.93, 21.03], [2.6, 9.58, 21.54], [5.14, 14.56, 21.59], [5.03, 8.46, 23.27], [2.72, 13.43, 23.3], [5.17, 13.08, 23.78], [6.31, 10.56, 23.84], [5.14, 6.97, 2.62], [5.04, 2.38, 3.21], [2.61, 3.52, 4.96], [3.88, 6.38, 5.49], [0.09, 0.04, 7.24], [1.35, 2.91, 7.81], [3.8, 4.04, 9.45], [5.07, 6.88, 10.1], [1.31, 0.61, 11.89], [2.52, 3.42, 12.39], [3.45, 1.61, 14.8], [1.02, 0.55, 16.29], [1.23, 5.17, 16.93], [3.61, 3.93, 18.8], [2.38, 1.12, 19.27], [6.2, 7.47, 21.0], [4.94, 4.58, 21.59], [2.5, 3.45, 23.26], [1.22, 0.6, 23.87], [6.52, 14.46, 2.61], [6.42, 9.86, 3.22], [4.0, 11.01, 4.97], [5.26, 13.88, 5.52], [1.46, 7.52, 7.21], [2.73, 10.39, 7.75], [5.18, 11.54, 9.51], [6.48, 14.41, 10.14], [2.72, 8.03, 11.67], [3.89, 10.92, 12.22], [6.33, 12.08, 14.12], [2.51, 8.0, 16.44], [2.51, 12.77, 15.09], [5.04, 11.48, 18.73], [3.78, 8.56, 19.27], [7.58, 14.94, 21.03], [6.3, 12.08, 21.56], [3.88, 10.94, 23.26], [2.6, 8.08, 23.88], [7.66, 3.43, 14.67]]}, "notes_on_the_results": {"doubts": ["For Ge in place of Ti, with one Ti vacancy, at the boundary: in this narrow cell it can travel through its periodic image, by a closed row of displaced atoms or by leaving a part of itself behind, which is no lone defect's route. Such forms, and the hops whose proposed paths do so, were set aside. ", "For Ge in place of Ti, with one Ti vacancy, at the boundary: its lowest form has an atom on another element's site, and might come apart. Such forms weren't sought systematically, so other cells may have one that was missed. In r²SCAN, at the relaxations' settings, it lies 0.17 eV under the lowest relaxed form with none, from which its barriers would be that much lower. The relaxed hops of its routes don't pass that form, so its barriers assume equilibrium between the forms, and leaving it may take more.", "For Ge in place of Ti, with one Ti vacancy, at the boundary: its route along [10-1] passes a form with an atom on another element's site, and such routes weren't sought systematically.", "For Ge in place of Ti, with one Ti vacancy, at the boundary: its route along the normal to [10-1] passes a form with an atom on another element's site, and such routes weren't sought systematically.", "For Ge in place of Ti, with one Ti vacancy, in the perfect crystal: its lowest form has an atom on another element's site, and might come apart. Such forms weren't sought systematically, so other cells may have one that was missed. In r²SCAN, at the relaxations' settings, it lies 0.10 eV under the lowest relaxed form with none, from which its barriers would be that much lower. The relaxed hops of its routes don't pass that form, so its barriers assume equilibrium between the forms, and leaving it may take more.", "For Ge in place of Ti, with one Ti vacancy, in the perfect crystal: its route in any direction passes a form with an atom on another element's site, and such routes weren't sought systematically."]}, "run_times": ["search for forms and paths on the learned potential PET-MAD, 2 runs (143 atoms): 4,472 to 4,616 s each on 16 vCPUs (AMD EPYC, Intel Xeon).", "r²SCAN relaxations of forms, paths and saddles in the DFT code, 37 runs (143 atoms): 11 to 311 s each on one H100.", "force constants on the learned potential PET-MAD, from which DFT's optimiser starts, 32 runs (143 atoms): 41 to 637 s each on 8 vCPUs (AMD EPYC, AMD EPYC 9755, Intel Xeon).", "search for forms and paths on the learned potential PET-MAD, 30 runs (95 to 143 atoms): 2 to 3,314 s each on 8 vCPUs (AMD EPYC, Intel Xeon).", "r²SCAN single point, with a search for lower electronic states, in the DFT code, 8 runs (143 atoms): 27 to 31 s each on one H100.", "PBEsol stresses of the perfect crystal, for its lattice, in the DFT code (6 atoms): 76 s on 16 vCPUs (AMD EPYC).", "PBEsol single point, with a search for lower electronic states, in the DFT code, 3 runs (143 atoms): 17 to 18 s each on one H100.", "RPBE stresses of the perfect crystal, for its lattice, in the DFT code (6 atoms): 59 s on 16 vCPUs (AMD EPYC).", "RPBE single point, with a search for lower electronic states, in the DFT code, 3 runs (143 atoms): 18 to 19 s each on one H100.", "r²SCAN single point, with a search for lower electronic states, in the DFT code (144 atoms): 28 s on one H200.", "PBEsol single point, with a search for lower electronic states, in the DFT code (144 atoms): 19 s on one H200.", "RPBE single point, with a search for lower electronic states, in the DFT code (144 atoms): 22 s on one H200.", "r²SCAN relaxations of forms, paths and saddles in the DFT code, 6 runs (95 atoms): 244 to 1,322 s each on 8 vCPUs (AMD EPYC 9755).", "r²SCAN single point, with a search for lower electronic states, in the DFT code, 7 runs (95 to 96 atoms): 278 to 500 s each on 8 vCPUs (AMD EPYC, AMD EPYC 9755).", "PBEsol single point, with a search for lower electronic states, in the DFT code, 3 runs (95 to 96 atoms): 115 to 221 s each on 8 vCPUs (AMD EPYC, AMD EPYC 9755).", "RPBE single point, with a search for lower electronic states, in the DFT code, 3 runs (95 to 96 atoms): 99 to 195 s each on 8 vCPUs (AMD EPYC, AMD EPYC 9755)."]}